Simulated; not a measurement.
{"formula": "C", "space_group": "Fmmm", "property": "band gap", "method": {"name": "HSE06, without phonons or spin–orbit coupling", "program": "dft", "known_error": "In our tests HSE06 closed several narrow gaps, of up to 0.3 eV, and an optical one of 0.75 eV. A zero can also be false where the real crystal has a lower symmetry."}, "caution": "The crystal's structure or ground state is in some doubt; see the notes after the results.", "structure": {"cell": {"a": 2.456, "b": 4.251, "c": 6.738}, "sites": [["C", "8h", 0, 0.1667, 0]], "relaxed_in": "r²SCAN+rVV10", "starting_structure": "a calculated one from the Alexandria database"}, "values": {"band_gap_eV": 0.0}, "measured": ["Measured on C (diamond, Fd-3m): band gap 5.5 eV (300 K).", "Measured on C (diamond, Fd-3m): band gap 5.5 eV (bulk).", "Measured on C (diamond, Fd-3m): band gap 5.47 eV."], "ground_state": {"method": "r²SCAN+rVV10", "program": "dft", "energy_above_hull_meV_per_atom": 0, "band_gap_eV": 0.0, "magnetic_order": "none"}, "notes_on_the_results": {"notes": ["The valence and conduction bands overlap, by at least 0.42 eV.", "The remaining notes are on the crystal's structure and ground state.", "The crystal's relaxation moved far from the starting structure."]}, "run_times": {"this_property": ["HSE06 single point with band energies (2 atoms, 768 k-points, bands at 11 k-points): 6 s on 16 vCPUs (AMD EPYC)."]}}